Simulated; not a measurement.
{"formula": "CaIr6In6", "space_group": "Immm", "property": "optical response and colour of a metal", "method": {"name": "r²SCAN", "program": "dft", "known_error": "In our tests on 21 metals, its reflectance near 633 nm missed the measured one by 4 percentage points in the median, but by 19 to 28 in copper, TiN and AuAl₂, and in an earlier test by 38 in VN."}, "notes": ["The spectrum is that of independent particles, without local fields or spin–orbit coupling. The free electrons' damping isn't calculated, but taken as 0.1 eV. The transitions between bands are smeared by 0.1 eV, and their lifetimes, which would smooth peaks and dips, are left out.", "A reflectance is a flat surface's at normal incidence, and the colour is that of its mirror reflection in daylight. They and ε are means over polarisations. The film is free-standing and has that mean ε, and the sunlight is AM1.5G. The sphere is far smaller than the wavelength, and a value for a range is a mean over photon energy.", "The lowest plasmon is taken as the first energy at which ε₁ rises through zero with an ε₂ under 2, or under 5 if that zero is sharp. The strongest peak of energy loss can lie far higher. Over 8 eV ε₁ often grazes zero, so the plasmon can be many eV wide, and another zero could have counted. Its energy hasn't been tested against measurement."], "structure": {"cell": {"a": 5.591, "b": 8.945, "c": 9.646}, "sites": [["Ca", "2a", 0, 0, 0], ["Ir", "4h", 0, 0.2571, 0.5], ["Ir", "8k", 0.25, 0.25, 0.25], ["In", "4g", 0, 0.3368, 0], ["In", "4i", 0, 0, 0.3393], ["In", "4j", 0.5, 0, 0.1738]], "relaxed_in": "r²SCAN", "starting_structure": "a calculated one from the Alexandria database"}, "values": {"unscreened_plasma_energy_of_free_electrons_eV": 3.86, "least_unscreened_plasma_energy_over_polarisations_eV": 2.37, "polarisation_of_plasmon_and_onset": "along b", "lowest_plasmon_eV": 13.81, "interband_onset_eV": null, "reflectance_percent": {"450 nm": 50, "550 nm": 58, "633 nm": 56, "650 nm": 55}, "permittivity_at_633_nm": {"ε1": -0.84, "ε2": 17}, "interband_ε2": {"0.5 eV": 63, "0.75 eV": 49, "1 eV": 36, "1.25 eV": 23, "1.5 eV": 21, "2 eV": 18, "3 eV": 8.6, "5 eV": 8.3}, "plasmonic_quality_−ε1/ε2_at_633_nm": 0.05, "colour_CIELAB": {"L*": 80, "a*": -3, "b*": 7, "C*": 7}, "sunlight_absorbed_by_an_opaque_piece_percent": 40, "daylight_through_a_10_nm_film_percent": 28, "width_of_hyperbolic_range_eV": 0.0, "absorption_of_a_small_sphere_in_water_um2_per_um3": {"400 to 700 nm": 21, "700 to 1350 nm": 5.5}, "mean_interband_ε2_from_800_to_2500_nm": 37}, "ground_state": {"method": "r²SCAN", "program": "dft", "energy_above_hull_meV_per_atom": 65, "magnetic_order": "none"}, "notes_on_the_results": {"notes": ["The free electrons' plasma energy is 3.86 eV (2.5 along a, 5.7 along b and 2.4 along c). The plasmon is given for light polarised along b, where the crystal conducts best. That polarisation's ε₁ first rises through zero at 3.74 eV, but with an ε₂ of 6.2 that is too damped to count as a plasmon. The lowest zero that is sharp, or has little loss, is the plasmon at 13.81 eV.", "Up to 8 eV, the mean ε₂ of the transitions between bands has a local peak of 9.2 at 4.4 eV. For light polarised along b, the ε₂ of the transitions between bands is already over 1 at 0.3 eV, the lowest energy that is looked at, so no onset is given. A clear window, in which it stays under 1 just above the plasmon, is looked for only where the plasmon lies under 5 eV.", "At 633 nm, by axis, ε is 5.6 + 18i along a, −12 + 15i along b and 3.8 + 20i along c. Depending on the polarisation, it reflects 47% along a, 68% along b and 51% along c, a contrast of 21 points.", "Between 0.5 and 5 eV, a small sphere of it in water absorbs with its most prominent peak at 3.40 eV, where its cross-section for each volume is 39 μm² per μm³ and ε is −0.98 + 6.8i for the polarisation that absorbs most. By 5 eV that cross-section has risen further, to 51. The sphere's plasmon needs ε₁ near −3.5 and a small ε₂.", "From 4.69 eV to 6.25 eV, ε₁ is negative for one polarisation and positive for another, and that is the widest of several such stretches. But to count as hyperbolic it has to be larger in size than ε₂ in both, and no such range is 0.05 eV wide. Within that stretch it comes nearest at 5.36 eV, where ε is 2.9 + 8.7i along a, −1.9 + 6.7i along b and 2.7 + 8.6i along c."]}, "run_times": {"this_property": ["r²SCAN single point with independent-particle optics (13 atoms, 256 k-points, 128-point k-mesh for the optics, 203 bands, k·p interpolation between the k-points): 4.2 min on 4 vCPUs (Intel Xeon)."]}}